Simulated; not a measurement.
{"formula": "SrLaCuTeS2", "space_group": "Cmcm", "property": "orbital make-up of the electronic states", "method": {"name": "r²SCAN+rVV10, with Löwdin's projections of the states", "program": "our DFT code", "known_error": "In our tests on 61 crystals, our DFT code and VASP agreed within 0.05 eV on a centre and 1 point on a share nine times in ten, but another choice of orbitals often changes a share by 10 to 60% of itself, and typically moves a centre by 0.1 eV, or by 0.3 for an early metal's d and 0.7 for a metal's p."}, "notes": ["Our DFT code projects the states on free atoms' orbitals, made orthogonal by Löwdin's method, and our own script averages over energy, so counts and shares are approximate.", "A shell's centre is the mean energy of the middle 80% of its filled states, over all its element's atoms, and its marks are the means around their 10% and 90% points. Its count includes its share of the bonds, so a formally empty shell has one too.", "Energies are from the valence-band top, and states are counted down to −12 eV, or −17 for La 5d, Te 5s, Te 5p and S 3p. A shell may have gaps between its marks, so its centre is a mean and needn't be a level. Weight in a distant band can pull a mark far out, and the centre too.", "The shares of the highest filled and the lowest empty state are means over any states that are degenerate with them. Those within 0.3 eV can differ, since a flatter band nearby can outweigh that state.", "The rest of the states lies in shells that aren't named, such as most elements' outer s, or in no orbital, as between the atoms. Most metals' empty p shells aren't projected on, so their neighbours' counts and shares take in part of that weight.", "The empty d shell of Sr is projected on for the shares, and not for the counts.", "The d shells of Sr and La are wide enough to take in part of the neighbours' states, so their weight in the filled states can be too high.", "The f shell of La is empty in the free atom, so its count is mixed in from other states, and its weight in the filled states depends much on the projection.", "These states are calculated without spin–orbit coupling, which would split Te 5p.", "The remaining notes are on the crystal's structure and ground state.", "r²SCAN+rVV10 puts Cu's and Ag's filled d levels too high, so such a compound's gap is typically 0.6 to 1.1 eV too narrow, and can close."], "values": {"filled_shells": {"La 5d": {"electrons_per_atom": 1.9, "centre_eV": null, "lower_mark_eV": null, "upper_mark_eV": -1.1}, "La 4f": {"electrons_per_atom": 0.2, "centre_eV": -1.7, "lower_mark_eV": -3.6, "upper_mark_eV": -0.5}, "Cu 3d": {"electrons_per_atom": 9.8, "centre_eV": -2.07, "lower_mark_eV": -3.4, "upper_mark_eV": -0.8}, "Te 5s": {"electrons_per_atom": 1.7, "centre_eV": -10.85, "lower_mark_eV": -11.1, "upper_mark_eV": -9.4}, "Te 5p": {"electrons_per_atom": 4.9, "centre_eV": -2.41, "lower_mark_eV": -4.1, "upper_mark_eV": -0.6}, "S 3p": {"electrons_per_atom": 5.0, "centre_eV": -2.86, "lower_mark_eV": -4.1, "upper_mark_eV": -1.1}}, "shares_within_0.3_eV_of_the_valence_band_top_percent": {"Te 5p": 48, "Cu 3d": 30, "S 3p": 9, "Sr 4d": 3, "La 5d": 3, "La 4f": 3, "the rest": 2}, "shares_within_0.3_eV_of_the_conduction_band_bottom_percent": {"La 5d": 58, "Sr 4d": 27, "S 3p": 4, "Cu 3d": 3, "La 4f": 2, "Te 5p": 1, "the rest": 5}, "shares_of_the_highest_filled_state_percent": {"Te 5p": 58, "Cu 3d": 29, "S 3p": 5, "La 4f": 3, "Sr 4d": 3, "the rest": 2}, "shares_of_the_lowest_empty_state_percent": {"La 5d": 57, "Sr 4d": 29, "Cu 3d": 5, "S 3p": 3, "Te 5p": 1, "the rest": 5}}, "structure": {"cell": {"a": 4.138, "b": 13.833, "c": 11.564}, "sites": [["Sr", "4c", 0, 0.2147, 0.25], ["La", "4a", 0, 0, 0], ["Cu", "4c", 0, 0.5202, 0.25], ["Te", "4c", 0, 0.9012, 0.25], ["S", "8f", 0, 0.3767, 0.5912]], "relaxed_in": "r²SCAN+rVV10", "starting_structure": "a calculated one from the Open Quantum Materials Database"}, "ground_state": {"method": "r²SCAN+rVV10", "program": "our DFT code", "energy_above_hull_meV_per_atom": 80, "magnetic_order": "none"}, "notes_on_the_results": {"notes": ["Part of La 5d lies far down, among the s bands, which pull its lower mark down to −11.2 eV, and can pull its centre too, which comes out at −3.59 eV, so neither is given as a value."]}, "run_times": {"this_property": ["Our DFT code, r²SCAN+rVV10 single point with density of states, 2 runs (12 atoms, 147 k-points, 980-point k-mesh for the density of states): 44 to 49 s each on 16 vCPUs (AMD EPYC).", "Of these, the runs added for the analysis of the shells (methods run: r²SCAN+rVV10) used 12 vCPU-minutes.", "Of these, the runs added for the analysis of the band edges (methods run: r²SCAN+rVV10) used 13 vCPU-minutes.", "A calculation may also rest on runs that weren't added for it."]}}